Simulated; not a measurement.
{"step": "Ru(CH2CHCH2)2(cod)* → Ru(CH2CHCH2)2* + cod*", "abbreviations": {"cod": "1,5-cyclooctadiene, C8H12"}, "face": "Ru(0001)", "about": "Part of a network of reactions for the thermal atomic layer deposition of Ru on itself. The slab was cut from the crystal at rev-vdW-DF2's lattice (a = 2.711, c = 4.276 Å), and is 6.4 Å thick, with its lowest 50% of atoms held. In rev-vdW-DF2's tests of this slab with Cl, CO and an adatom, a finer k-mesh than the energies' moved an energy of adsorption by up to 0.01 eV (0.5%), a wider cell (where the site was the same) by 0.01 eV (0.6%), and more held layers by 0.07 eV (3.3%), where the percentages are of those energies' mean size.", "method": "Plane-wave PAW DFT in our DFT code. rev-vdW-DF2 made the structures and vibrations, from starts that learned potentials proposed, and r²SCAN+rVV10, optB88-vdW and RPBE are single points on those structures. optB88-vdW is close kin to rev-vdW-DF2, so their agreement shows little, and RPBE has no dispersion, so it binds large fragments too weakly. A star marks what is adsorbed. Each fragment is alone in its cell on a clean face, where a film that grows is crowded and rough. Energies are electronic, with no zero-point energy unless they say so. The slab is Ru100, with its lowest 50 atoms held, in a cell of 1.59 nm² by 27.5 Å, with a dipole correction. Its k-mesh is 2×2 shifted for structures and 3×3 shifted for energies, which are extrapolated from a Gaussian smearing of 0.2 eV. Each energy had a search for lower electronic states. rev-vdW-DF2's also tested for a magnet, and the other methods have spin only where it found one. Wavenumbers are with the slab held still, so by the reduced mass the stretch of a bond to one of its atoms is too low, by up to about half where that atom is much the lighter. Reactants and products are each at their lowest found, and apart, from runs that aren't among those timed here. For a metal complex that any cycle doses, a whole silane, H2, O2, O3 and N2O, that is only among the forms in which it lands from the gas. Free molecules and solids were relaxed in rev-vdW-DF2 too, in cells and meshes of their own, and each method has one cutoff for them and the slab. Atoms count as bonded within 1.22 times the sum of their covalent radii plus 0.1 Å, and hollows of different stacking aren't told apart.", "search": "The learned potential PET-MAD began 32 scans, and refined the lowest, which it also tried at 24 other places. Another learned potential climbed from 32 copies of the lowest tops. DFT tried 4 of the lowest paths, and a lower one may exist. Moves between sites and conformers are taken to be faster than the step. One calculator jumped between all these structures, which is the likely cause of any warning on its trajectory's energy.", "known_errors": ["Against 15 barriers of small molecules on Ru, Rh, Ir and NiAl, derived from measurements (three are those of functionals that match molecular beams, one of them RPBE), the mean absolute error was 0.41 eV (46% of the mean size) in rev-vdW-DF2, 0.50 (55%) in r²SCAN+rVV10, 0.35 (39%) in optB88-vdW and 0.16 (18%) in RPBE. On average rev-vdW-DF2 put the 7 from the gas 0.56 eV (77%) too low, the 5 splittings on the surface 0.29 eV (31%) too low and the 3 recombinations 0.28 eV (22%) too high. In rev-vdW-DF2, 29 differences between them of over 0.2 eV (0.87 on average) were 58% off, and 86% had the right sign. So rev-vdW-DF2 missed our pass mark (0.2 eV and 25%, with differences under 50% off and 85% right in sign). RPBE met it. Trends between faces are barely tested. No measured case had a halogen, a precursor or a large ligand, or was on Mo or a silicide.", "In all 26 whole reactions that were checked against tabulated enthalpies (of metal halides, carbonyls and RuO₄), all four methods put the way from the gaseous precursor to the film too far uphill, by a mean 1.6 to 1.9 eV a molecule (47% to 57% of the mean size). Their spread doesn't show this error, and how it's shared among the steps is unknown.", "A random 162 steps were searched again on PET-MAD alone, about three times as hard and from another seed. In rev-vdW-DF2 its top was over 0.1 eV lower (about 14% of a typical barrier) in 24, and that much higher in 11. Only 10 of the lower ones were converged saddles that lead to the products, and those were at most 0.5 eV lower.", "As a test of the program alone, VASP made r²SCAN+rVV10 single points on the same structures for 1099 steps of smaller fragments without spin. Its barriers differed from our DFT code's by a mean 0.004 eV (0.6% of their mean size), and by at most 0.03."], "outcome": "On the lowest proposed path DFT couldn't converge this step's saddle, so the barrier is only an estimate, which may be too high or too low. The top is no stationary point: DFT relaxed it with its reacting coordinates held where PET-MAD's path was highest, and with springs on any other bond within the adsorbate that was about to part. Its distances from the slab were held too, as a first relaxation slid away from that point or was otherwise unsound. ", "reaction_energy_eV": {"rev-vdW-DF2": -2.53, "r²SCAN+rVV10": -3.02, "optB88-vdW": -2.05, "RPBE": -1.07, "range": "1.95 eV, 90% of their mean size (0.97 eV without RPBE)", "signs": "agree"}, "in_rev-vdW-DF2": {"apart": {"Ru(CH2CHCH2)2(cod)*": "C to 2 Ru; H to 1 Ru; C to 1 Ru", "Ru(CH2CHCH2)2*": "Ru to 4 Ru; C to 3 Ru; C to 1 Ru (×4)", "cod*": "C to 2 Ru (×4); H to 1 Ru (×4)"}, "at_the_top": {"bonds_to_the_slab_Å": {"H11–Ru(s)": [1.91], "C13–Ru(s)": [2.18], "C15–Ru(s)": [2.21, 2.35, 2.4], "H17–Ru(s)": [1.98], "C28–Ru(s)": [2.31], "C30–Ru(s)": [2.35]}, "own_bonds_Å": {"Ru1–C2": 2.07, "Ru1–C5": 2.13, "C2–C5": 1.43, "Ru1–C7": 2.11, "C5–C7": 1.43, "Ru1–C10": 2.01, "C10–H11": 1.18, "C10–C13": 1.5, "C13–C15": 1.46, "C15–H17": 1.15, "C18–C20": 1.34, "C20–C22": 1.5, "C22–C25": 1.54, "Ru1–C28": 2.38, "C25–C28": 1.5, "C28–C30": 1.43, "C30–C32": 1.53, "C18–C35": 1.51, "C32–C35": 1.54}, "bader_charge_e": -0.33, "bader_charges_e": {"Ru1": 0.58, "C2": -0.12, "C5": -0.08, "C7": -0.13, "C10": -0.11, "C13": -0.1, "C15": -0.3, "C18": -0.04, "C20": -0.05, "C22": 0.03, "C25": 0.05, "C28": -0.19, "C30": -0.17, "C32": 0.04, "C35": 0.05}, "work_function_eV": {"clean": 5.29, "with_it": 4.15}, "d_band_centre_of_the_bonded_atoms_when_clean_eV": -1.46, "largest_move_of_a_slab_atom_Å": 0.18, "wavenumbers_cm-1": "39i 31 41 46 65 79 89 97 98 107 139 147 149 188 220 242 268 281 320 327 333 355 361 403 417 440 452 458 495 550 572 616 645 662 682 700 704 710 750 769 779 790 802 832 865 874 880 896 909 925 945 961 970 976 986 992 1000 1026 1045 1055 1078 1103 1110 1121 1143 1177 1182 1187 1198 1209 1249 1257 1279 1284 1292 1305 1314 1323 1344 1370 1372 1372 1389 1401 1411 1436 1450 1461 1647 2140 2447 2606 2698 2706 2709 2856 2896 2915 2922 2924 2941 2952 2962 2967 3009 3015 3023 3028 3045 3062 3071"}}, "notes": ["Ru(CH2CHCH2)2(cod)* is taken as it lands from the gas, with no full bond from its Ru to the slab. A form with one may be much lower, and may be the one in which it lands on another face.", "Whatever has over nine atoms other than H is in a wider cell than the rest. Each energy is taken against its own cell's clean slab.", "In RPBE the reactant lies above the free molecule at this structure, so that method's rates here mean little."], "doubts": ["Some of these results are doubtful; see the notes after them."], "notes_on_the_results": {"doubts": ["On PET-MAD the molecule broke as it landed in 13 of 112 tries, so it probably also has a faster way to split than this one."]}, "run_times": ["a search for a fragment's poses with the learned potential PET-MAD (137 atoms): 1,658 s on 16 vCPUs (Intel Xeon).", "a search for a step's saddles with the learned potential PET-MAD (137 atoms): 5,181 s on 16 vCPUs (Intel Xeon).", "rev-vdW-DF2 search for a saddle and its ends in our DFT code, with the learned potential PET-MAD choosing the steps, 3 runs (137 atoms): 726 to 17,029 s each on 16 vCPUs (Intel Xeon).", "rev-vdW-DF2 relaxation of a slab in our DFT code (100 atoms): 82 s on 16 vCPUs (AMD EPYC).", "rev-vdW-DF2 single point on a slab in our DFT code, with a search for lower electronic states, 3 runs (100 to 137 atoms): 43 to 1,298 s each on 16 vCPUs (AMD EPYC).", "r²SCAN+rVV10 single point on a slab in our DFT code, with a search for lower electronic states, 2 runs (100 to 137 atoms): 330 to 438 s each on 16 vCPUs (AMD EPYC).", "optB88-vdW single point on a slab in our DFT code, with a search for lower electronic states, 2 runs (100 to 137 atoms): 94 to 340 s each on 16 vCPUs (AMD EPYC, Intel Xeon).", "RPBE single point on a slab in our DFT code, with a search for lower electronic states, 2 runs (100 to 137 atoms): 73 to 118 s each on 16 vCPUs (AMD EPYC).", "searches for saddles and their ends with a learned potential, and not DFT (137 atoms): 29 s on one shared H100.", "rev-vdW-DF2 relaxation of a held top in our DFT code, with the learned potential PET-MAD choosing the steps (137 atoms): 851 s on 16 vCPUs (Intel Xeon).", "rev-vdW-DF2 force constants of an adsorbate by finite differences in our DFT code, 7 runs (137 atoms): 1,605 to 4,775 s each on 16 vCPUs (AMD EPYC, Intel Xeon)."]}